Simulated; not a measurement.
{"formula": "RuIr2", "space_group": "Immm", "property": "electric field gradients and quadrupole couplings", "method": {"name": "r²SCAN", "program": "dft", "known_error": "These runs use's own PAW data, which differ from the ground state's."}, "notes": ["The gradients are for atoms at rest. Vzz is the tensor's principal value of largest size. A coupling is the size of eQVzz/h, for the isotope's tabulated quadrupole moment Q (Stone, IAEA, INDC(NDS)-0833, 2021).", "Spin–orbit coupling is left out, which can move the gradients at and beside Ir. In our tests it moved some heavy elements' by next to nothing, and Bi's in Bi₂Se₃ by over half."], "caution": "Some of these results are doubtful; see the notes after them.", "values": {"sites": {"Ru": {"Vzz_1e21_V_per_m2": -0.48, "asymmetry": 0.0, "isotope": "101Ru", "quadrupole_coupling_size_MHz": 5.32, "highest_NQR_line_MHz": 1.59}, "Ir": {"Vzz_1e21_V_per_m2": 0.73, "asymmetry": 0.28, "Vzz_axis": "along b", "isotope": "191Ir", "quadrupole_coupling_size_MHz": 14.3, "highest_NQR_line_MHz": 7.26}}}, "structure": {"cell": {"a": 2.701, "b": 3.823, "c": 8.114}, "sites": [["Ru", "2a", 0, 0, 0], ["Ir", "4i", 0, 0, 0.3348]], "relaxed_in": "r²SCAN", "starting_structure": "a calculated one from the Alexandria database"}, "ground_state": {"method": "r²SCAN", "program": "dft", "energy_above_hull_meV_per_atom": 7, "magnetic_order": "none"}, "notes_on_the_results": {"notes": ["At Ir, a coarser mesh of k-points changes the gradient by 14%.", "By Löwdin's projections in the DFT code, Ir's d orbitals hold 7.83 electrons, and dxy + dx²−y² − (dxz + dyz)/2 − dz² is −0.01, with z along the axis of Vzz. These counts move charge from anions to cations, so they compare only between sites with like neighbours, and to about 0.03 electron. A positive imbalance makes Vzz more positive, but uneven p orbitals, which aren't counted, often outweigh it.", "The gradient at Ir is less sure than the known error says.", "At Ru, a coarser mesh of k-points may change the gradient by up to a quarter, or by 0.04 × 10²¹ V/m² where it is small."]}, "run_times": {"this_property": ["r²SCAN single point with electric field gradients (3 atoms, 24,000 k-points): 3.2 min on 4 vCPUs (Intel Xeon).", "r²SCAN single point with electric field gradients on a coarser k-mesh as a check (3 atoms, 9,000 k-points): 56 s on 4 vCPUs (Intel Xeon).", "r²SCAN single point (3 atoms, 4,608 k-points): 28 s on 4 vCPUs (Intel Xeon).", "Together these used 18 vCPU-minutes."]}}